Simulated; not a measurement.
{"formula": "C7H9LiO9S", "space_group": "P-1", "property": "spin–orbit splittings at the band edges", "method": {"name": "r²SCAN with spin–orbit coupling", "program": "dft", "known_error": "In our tests on 11 semiconductors with no atom heavier than tellurium, r²SCAN's split-off energies were typically 5% under the measured ones (in Carrier and Wei, arXiv:cond-mat/0403409), while its gaps are usually too narrow, and its spin splittings have had only one test against measurement (Sakano et al., arXiv:1205.3005)."}, "notes": ["The bands, and so the gap, were made self-consistent with spin–orbit coupling, with no atom moved.", "The crystal has an inversion, which with time reversal keeps every level twofold, so no band's spins are split.", "Coordinates of k are in the reciprocal axes of the conventional cell.", "The remaining notes are on the crystal's structure and ground state.", "In a crystal of molecules, the gap in r²SCAN+rVV10 was typically 35 to 45% narrower than by G₀W₀ in our tests."], "values": {"r²SCAN_gap_without_the_coupling_eV": 2.45, "r²SCAN_gap_with_the_coupling_eV": 2.45, "valence_top_at": "Γ", "conduction_bottom_at": "zone-boundary point k = (0, 0, 0.5)", "valence_spin_splitting_meV": 0, "valence_spin_splitting_coefficient_α_eV_Å": 0, "conduction_spin_splitting_meV": 0, "conduction_spin_splitting_coefficient_α_eV_Å": 0}, "structure": {"cell": {"a": 6.388, "b": 8.286, "c": 10.566, "alpha": 99.52, "beta": 105.42, "gamma": 103.41}, "sites": [["Li", "2i", 0.1557, 0.4284, 0.2008], ["H", "2i", 0.0712, 0.6044, 0.4306], ["H", "2i", 0.1072, 0.1109, 0.1401], ["H", "2i", 0.126, 0.799, 0.0066], ["H", "2i", 0.117, 0.2488, 0.9742], ["H", "2i", 0.1173, 0.8287, 0.3273], ["H", "2i", 0.1772, 0.4482, 0.7931], ["H", "2i", 0.1806, 0.6062, 0.7279], ["H", "2i", 0.4002, 0.3296, 0.5932], ["H", "2i", 0.4134, 0.9382, 0.8578], ["C", "2i", 0.1889, 0.9095, 0.429], ["C", "2i", 0.224, 0.1636, 0.3318], ["C", "2i", 0.2135, 0.8354, 0.5379], ["C", "2i", 0.2555, 0.087, 0.449], ["C", "2i", 0.3081, 0.9396, 0.6706], ["C", "2i", 0.3482, 0.1919, 0.5791], ["C", "2i", 0.3743, 0.1177, 0.6891], ["O", "2i", 0.0371, 0.2336, 0.0407], ["O", "2i", 0.0809, 0.5055, 0.7397], ["O", "2i", 0.14, 0.0491, 0.2135], ["O", "2i", 0.1533, 0.6658, 0.5258], ["O", "2i", 0.2678, 0.3183, 0.3411], ["O", "2i", 0.2988, 0.3142, 0.8805], ["O", "2i", 0.3265, 0.8566, 0.7705], ["O", "2i", 0.332, 0.6053, 0.1514], ["O", "2i", 0.4336, 0.8472, 0.0548], ["S", "2i", 0.4853, 0.2555, 0.8522]], "relaxed_in": "r²SCAN+rVV10", "starting_structure": "a measured one from the Crystallography Open Database"}, "ground_state": {"method": "r²SCAN+rVV10", "program": "dft", "energy_above_hull_meV_per_atom": 120, "magnetic_order": "none"}, "notes_on_the_results": {"notes": ["Without the coupling, neither edge is a threefold level that lies clear of the other bands, so no split-off energy is given.", "The remaining notes are on the crystal's structure and ground state.", "Its volume ends 5% smaller than in the measured structure from which it began. The calculation leaves out thermal and zero-point expansion."]}, "run_times": {"this_property": ["r²SCAN single point, 2 runs (54 atoms): 10 s (24 k-points) and 14 s (72 k-points) on 16 vCPUs (AMD EPYC).", "r²SCAN single point with band energies, 2 runs (54 atoms, 24 k-points): 12 s (bands at 17 k-points) and 27 s (bands at 91 k-points) on 16 vCPUs (AMD EPYC).", "r²SCAN+SOC single point with band energies (54 atoms, 24 k-points, with a search for the band edges over many further k-points): 29 s on 16 vCPUs (AMD EPYC).", "Together these used 25 vCPU-minutes."]}}